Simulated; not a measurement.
{"series": "CH3C(O)O* + O* → CH2C(O)O* + OH*, on the clean faces of conductors", "what_changes": "the face", "about": "These values are gathered from the members' own records, and the series may have further members that aren't given here. A pair of members is compared in the methods that have both. The methods disagree on it if two put it in opposite orders, each by more than any stated margin, and it's otherwise too close to tell if one is within that margin. Signs are counted likewise. A percentage is null where the mean size is within the margin. Agreement between methods doesn't show that they're right.", "quantities": [{"quantity": "the reaction's energy, in eV", "methods_and_checks": ["Plane-wave PAW DFT. rev-vdW-DF2 made the structures and vibrations, from starts that learned potentials proposed, and r²SCAN+rVV10, optB88-vdW and RPBE are single points on those structures. optB88-vdW is close kin to rev-vdW-DF2, so their agreement shows little, and RPBE has no dispersion, so it binds large fragments too weakly. A star marks what is adsorbed. Each fragment is alone in its cell on a clean face, where a film that grows is crowded and rough. Energies are electronic, with no zero-point energy unless they say so. Against 9 binding energies of H, O and small molecules on Ru, Rh and Ir, derived from measurements, the mean absolute error was 0.33 eV (29% of the mean size) in rev-vdW-DF2, 0.49 (43%) in r²SCAN+rVV10, 0.33 (29%) in optB88-vdW and 0.29 (25%) in RPBE. In rev-vdW-DF2, all of them were too strong. RPBE's error is mostly that of NH₃ and two alkanes, which it binds too weakly or not at all. In rev-vdW-DF2, 7 differences between them of over 0.2 eV (0.61 on average) were 25% off, and 100% had the right sign. So rev-vdW-DF2 missed our pass mark (0.2 eV and 25%, with differences under 50% off and 85% right in sign). Trends between faces are barely tested. No measured case had a halogen, a precursor or a large ligand, or was on Mo or a compound."], "members": [{"member": "Co(0001)", "rev-vdW-DF2": 0.8, "r²SCAN+rVV10": 0.36, "optB88-vdW": 0.92, "RPBE": 1.33}, {"member": "Cu(111)", "rev-vdW-DF2": 0.61, "r²SCAN+rVV10": 0.4, "optB88-vdW": 0.68, "RPBE": 1.1}, {"member": "Ir(100)", "rev-vdW-DF2": -0.11, "r²SCAN+rVV10": -0.31, "optB88-vdW": -0.02, "RPBE": 0.35}, {"member": "Ir(111)", "rev-vdW-DF2": 0.66, "r²SCAN+rVV10": 0.55, "optB88-vdW": 0.74, "RPBE": 1.01}, {"member": "Ir(211)", "rev-vdW-DF2": 0.56, "r²SCAN+rVV10": 0.46, "optB88-vdW": 0.59, "RPBE": 1.13}, {"member": "Mo(110)", "rev-vdW-DF2": 0.9, "r²SCAN+rVV10": 0.86, "optB88-vdW": 0.92, "RPBE": 1.03}, {"member": "Mo(111)", "rev-vdW-DF2": 0.26, "r²SCAN+rVV10": 0.22, "optB88-vdW": 0.3, "RPBE": 0.27}, {"member": "Mo(321)", "rev-vdW-DF2": 0.47, "r²SCAN+rVV10": 0.4, "optB88-vdW": 0.63, "RPBE": 0.97}, {"member": "Ni(111)", "rev-vdW-DF2": 0.79, "r²SCAN+rVV10": 0.49, "optB88-vdW": 0.88, "RPBE": 1.33}, {"member": "Pt(111)", "rev-vdW-DF2": 0.63, "r²SCAN+rVV10": 0.55, "optB88-vdW": 0.68, "RPBE": 0.94}, {"member": "Rh(100)", "rev-vdW-DF2": -0.04, "r²SCAN+rVV10": -0.19, "optB88-vdW": 0.01, "RPBE": 0.36}, {"member": "Rh(111)", "rev-vdW-DF2": 0.66, "r²SCAN+rVV10": 0.52, "optB88-vdW": 0.73, "RPBE": 1.1}, {"member": "Rh(211)", "rev-vdW-DF2": 0.2, "r²SCAN+rVV10": 0.03, "optB88-vdW": 0.21, "RPBE": 0.78}, {"member": "Ru(0001)", "rev-vdW-DF2": 0.76, "r²SCAN+rVV10": 0.72, "optB88-vdW": 0.86, "RPBE": 1.13}, {"member": "Ru(10-11)", "rev-vdW-DF2": 0.45, "r²SCAN+rVV10": 0.27, "optB88-vdW": 0.56, "RPBE": 1.07}, {"member": "Ru(10-15)", "rev-vdW-DF2": 0.55, "r²SCAN+rVV10": 0.49, "optB88-vdW": 0.62, "RPBE": 0.95}], "agreement": {"margin": 0.05, "all methods but RPBE": {"on_each_member's_sign": {"agree": 13, "disagree": 0, "too_close_to_tell": 3}, "on_each_pair's_order": {"agree": 85, "disagree": 10, "too_close_to_tell": 25}}, "all methods": {"on_each_member's_sign": {"agree": 13, "disagree": 2, "too_close_to_tell": 1}, "on_each_pair's_order": {"agree": 63, "disagree": 28, "too_close_to_tell": 29}}, "r²SCAN+rVV10 against rev-vdW-DF2": {"on_each_member's_sign": {"agree": 14, "disagree": 0, "too_close_to_tell": 2}, "on_each_pair's_order": {"agree": 92, "disagree": 8, "too_close_to_tell": 20}, "mean_difference": -0.146, "mean_absolute_difference_as_percent_of_the_mean_size": 27.6, "mean_absolute_difference_in_changes_between_members_as_percent_of_their_mean_size": 35.0}, "optB88-vdW against rev-vdW-DF2": {"on_each_member's_sign": {"agree": 14, "disagree": 0, "too_close_to_tell": 2}, "on_each_pair's_order": {"agree": 100, "disagree": 0, "too_close_to_tell": 20}, "mean_difference": 0.0725, "mean_absolute_difference_as_percent_of_the_mean_size": 13.7, "mean_absolute_difference_in_changes_between_members_as_percent_of_their_mean_size": 13.8}, "RPBE against rev-vdW-DF2": {"on_each_member's_sign": {"agree": 14, "disagree": 1, "too_close_to_tell": 1}, "on_each_pair's_order": {"agree": 81, "disagree": 14, "too_close_to_tell": 25}, "mean_difference": 0.419, "mean_absolute_difference_as_percent_of_the_mean_size": 79.3, "mean_absolute_difference_in_changes_between_members_as_percent_of_their_mean_size": 54.0}}}, {"quantity": "the barrier, as the rise from the reactants to the highest of them, the top and the products, in eV", "methods_and_checks": ["Plane-wave PAW DFT. rev-vdW-DF2 made the structures and vibrations, from starts that learned potentials proposed, and r²SCAN+rVV10, optB88-vdW and RPBE are single points on those structures. optB88-vdW is close kin to rev-vdW-DF2, so their agreement shows little, and RPBE has no dispersion, so it binds large fragments too weakly. A star marks what is adsorbed. Each fragment is alone in its cell on a clean face, where a film that grows is crowded and rough. Energies are electronic, with no zero-point energy unless they say so. Against 15 barriers of small molecules on Ru, Rh, Ir and NiAl, derived from measurements (three are those of functionals that match molecular beams, one of them RPBE), the mean absolute error was 0.41 eV (46% of the mean size) in rev-vdW-DF2, 0.50 (55%) in r²SCAN+rVV10, 0.35 (39%) in optB88-vdW and 0.16 (18%) in RPBE. On average rev-vdW-DF2 put the 7 from the gas 0.56 eV (77%) too low, the 5 splittings on the surface 0.29 eV (31%) too low and the 3 recombinations 0.28 eV (22%) too high. In rev-vdW-DF2, 29 differences between them of over 0.2 eV (0.87 on average) were 58% off, and 86% had the right sign. So rev-vdW-DF2 missed our pass mark (0.2 eV and 25%, with differences under 50% off and 85% right in sign). RPBE met it. Trends between faces are barely tested. No measured case had a halogen, a precursor or a large ligand, or was on Mo or a silicide."], "members": [{"member": "Co(0001)", "rev-vdW-DF2": 1.36, "r²SCAN+rVV10": 0.94, "optB88-vdW": 1.4, "RPBE": 1.68}, {"member": "Cu(111)", "note": "In DFT a rough band between a minimum of the reactants and one of the products showed no saddle above both, so the top is the highest minimum on it.", "rev-vdW-DF2": 1.06, "r²SCAN+rVV10": 1.03, "optB88-vdW": 1.07, "RPBE": 1.3}, {"member": "Ir(100)", "note": "The minimum just before the top, with the reactants side by side, lies 0.13 eV below them apart, so the barrier from there is that much higher.", "rev-vdW-DF2": 1.21, "r²SCAN+rVV10": 1.23, "optB88-vdW": 1.24, "RPBE": 1.44}, {"member": "Ir(111)", "rev-vdW-DF2": 1.75, "r²SCAN+rVV10": 1.81, "optB88-vdW": 1.76, "RPBE": 1.94}, {"member": "Ir(211)", "rev-vdW-DF2": 2.09, "r²SCAN+rVV10": 2.12, "optB88-vdW": 2.13, "RPBE": 2.49}, {"member": "Mo(110)", "rev-vdW-DF2": 1.39, "r²SCAN+rVV10": 1.4, "optB88-vdW": 1.4, "RPBE": 1.46}, {"member": "Mo(111)", "rev-vdW-DF2": 0.66, "r²SCAN+rVV10": 0.66, "optB88-vdW": 0.66, "RPBE": 0.65}, {"member": "Mo(321)", "rev-vdW-DF2": 1.22, "r²SCAN+rVV10": 1.23, "optB88-vdW": 1.27, "RPBE": 1.78}, {"member": "Ni(111)", "rev-vdW-DF2": 1.48, "r²SCAN+rVV10": 1.24, "optB88-vdW": 1.49, "RPBE": 1.77}, {"member": "Pt(111)", "rev-vdW-DF2": 1.82, "r²SCAN+rVV10": 1.92, "optB88-vdW": 1.84, "RPBE": 2.04}, {"member": "Rh(100)", "rev-vdW-DF2": 0.98, "r²SCAN+rVV10": 0.92, "optB88-vdW": 1.02, "RPBE": 1.38}, {"member": "Rh(111)", "rev-vdW-DF2": 1.79, "r²SCAN+rVV10": 1.81, "optB88-vdW": 1.81, "RPBE": 2.05}, {"member": "Rh(211)", "rev-vdW-DF2": 1.55, "r²SCAN+rVV10": 1.5, "optB88-vdW": 1.6, "RPBE": 2.14}, {"member": "Ru(0001)", "r²SCAN+rVV10": 2.03, "RPBE": 2.02}, {"member": "Ru(10-11)", "rev-vdW-DF2": 1.46, "r²SCAN+rVV10": 1.43, "optB88-vdW": 1.48, "RPBE": 1.91}, {"member": "Ru(10-15)", "rev-vdW-DF2": 1.84, "r²SCAN+rVV10": 1.87, "optB88-vdW": 1.85, "RPBE": 2.26}]}]}